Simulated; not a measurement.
{"formula": "AgBi2Se3Cl", "space_group": "P2_1/m", "property": "point defect", "of": {"defect": "Se on Cl's site"}, "method": {"name": "r²SCAN+rVV10 supercell at one k-point, searched from several starting structures in PBEsol, corrected for its size, and set against HSE06's band edges", "program": "VASP 6.6.1, with our DFT code for the band edges and the permittivity, and pydefect 0.10.1 for the correction"}, "notes": ["Charges from +1 to −1 were calculated, in a supercell of 56 atoms whose images lie 11.5 Å apart. There, at one mean-value k-point, away from Γ, VASP relaxed eight defect structures with PBEsol, and then, with r²SCAN+rVV10, the best at each charge that the defect held. A relaxation stops, often at its first step in the second functional, once it is predicted to gain under 4 meV more in the first or 8 meV in the second, and that gain is counted. One that runs out of steps may have up to 50 meV left. The size correction (after Kumagai and Oba) uses a static permittivity of 21 to 115 by axis.", "Only the nearest neighbours are listed, so longer bonds may be left out.", "The remaining notes are on the crystal's structure and ground state.", "r²SCAN+rVV10 puts Cu's and Ag's filled d levels too high, so such a compound's gap is typically 0.6 to 1.1 eV too narrow, and can close.", "With spin–orbit coupling a gap in r²SCAN+rVV10 is usually too narrow, so it needn't be nearer the real one than the gap without."], "values": {"host_band_gap_eV": 1.1, "stable_charges": [0, -1], "transition_levels": [{"charges": "0/-1", "above_valence_band_eV": 0.0, "below_conduction_band_eV": 1.1, "kind": "shallow acceptor"}], "formation_energy_with_fermi_level_at_valence_band_top_eV": {"0": 0.79, "-1": 0.79}, "formation_energy_with_fermi_level_in_mid_gap_eV": 0.24, "growth_for_these_energies": {"favours_the_defect": "most", "chemical_potentials_from_elements_at_0_K_eV": {"Se": -0.03, "Cl": -1.4}, "in_equilibrium_with": ["solid AgBiSe₂ from the Materials Project", "solid AgSe₂ (structure by analogy)", "solid Bi₂Se₃ from the Materials Project"]}, "opposite_growth": {"chemical_potentials_from_elements_at_0_K_eV": {"Se": -0.37, "Cl": -1.49}, "in_equilibrium_with": ["elemental Ag", "solid BiSeCl from the Materials Project"], "adds_to_formation_energy_eV": 0.27}}, "structure": {"cell": {"a": 8.025, "b": 4.105, "c": 11.145, "beta": 104.13}, "sites": [["Ag", "2e", 0.0488, 0.25, 0.4136], ["Bi", "2e", 0.1912, 0.25, 0.9329], ["Bi", "2e", 0.5334, 0.25, 0.3425], ["Se", "2e", 0.0458, 0.25, 0.151], ["Se", "2e", 0.2024, 0.25, 0.6649], ["Se", "2e", 0.69, 0.25, 0.5884], ["Cl", "2e", 0.5948, 0.25, 0.9021]], "relaxed_in": "r²SCAN+rVV10", "starting_structure": "a measured one from the Crystallography Open Database"}, "ground_state": {"method": "r²SCAN+rVV10", "program": "our DFT code", "energy_above_hull_meV_per_atom": 0, "magnetic_order": "none"}, "notes_on_the_results": {"notes": ["Aligned by the mean electrostatic potential, HSE06's valence-band top lies 0.28 eV below r²SCAN+rVV10's, and its conduction-band bottom 0.13 eV above r²SCAN+rVV10's, whose gap is 0.69 eV with the supercell's settings. These values leave out spin–orbit coupling, which narrows the ground state's gap by 0.23 eV. Unless it is said below, a deep level stays put while those edges move, so its depth changes by that edge's shift.", "The level (0/−1) is shallow: no deeper state of its hole was found by a search that began in PBEsol, and a hydrogen-like model with a calculated band mass of 0.56 free-electron masses binds it by under 0.01 eV.", "At a charge of −1, it has 5 Bi at 2.93 to 3.27 Å, 1 Se at 3.50 Å and 2 Cl at 3.61 to 3.64 Å, where Cl had 5 Bi at 3.00 to 3.37 Å, 1 Se at 3.58 Å and 2 Cl at 3.59 Å.", "Cl₂ is taken as no richer than at 1000 K and 1 bar, and all else is at 0 K. With the Fermi level less than 0.32 eV below the conduction-band bottom its energy is below zero, so it would form until it had pushed the Fermi level back."], "on_the_method": {"known_error": "This sort of defect wasn't checked systematically, but donors' levels deeper than 0.1 eV were 0.4 eV from measured ones on average, and anion vacancies' 0.6 eV; formation energies were 0.5 eV off for Schottky and Frenkel pairs, nearly all in halides, and a like calculation of neutral oxygen vacancies was 0.8 eV off."}}, "run_times": {"this_property": ["Our DFT code, r²SCAN single point (14 atoms, 30 k-points): 15 s on 4 vCPUs (AMD EPYC).", "Our DFT code, r²SCAN single point (14 atoms, 120 k-points): 10 s on 16 vCPUs (AMD EPYC).", "Our DFT code, r²SCAN single point with band energies, 2 runs (14 atoms, 70 k-points): 16 s (bands at 79 k-points) and 20 s (bands at 134 k-points) on 16 vCPUs (AMD EPYC).", "Our DFT code, r²SCAN single point with band energies, 3 runs (14 atoms, 70 k-points): from 20 s (bands at 5 k-points) to 22 s (bands at 10 k-points) on 4 vCPUs (AMD EPYC), summing to 63 s.", "Our DFT code, HSE06 single point with band energies (14 atoms, 48 k-points, bands at 6 k-points): 5.1 min on 16 vCPUs (AMD EPYC).", "Our DFT code, HSE06 single point (14 atoms, 48 k-points): 3.6 min on 16 vCPUs (AMD EPYC).", "Our DFT code, r²SCAN single point with band energies (14 atoms, 70 k-points, bands at 4 k-points): 19 s on 4 vCPUs (AMD EPYC).", "Our DFT code, r²SCAN DFPT Γ-point phonons, permittivity and Born charges with their ground state (14 atoms, 70 k-points, 270-point k-mesh for the density and further k-points of its own for the field's response): 5.3 min on 16 vCPUs (AMD EPYC).", "Our DFT code, r²SCAN DFPT Γ-point phonons with their ground state (14 atoms, 240 k-points): 2.6 min on 16 vCPUs (AMD EPYC).", "pydefect, finite-size charge corrections, 7 runs: 3 to 4 s each on 4 vCPUs (AMD EPYC), summing to 22 s.", "Its runs, timed or not, include those on the perfect crystal, and any on an element, but not those behind its hull of competing phases."]}}